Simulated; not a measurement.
{"formula": "Cs2WBr2Cl4", "space_group": "I4/mmm", "property": "magnetic ordering temperature, exchange couplings and magnons", "method": {"name": "r²SCAN+U+rVV10 (U = 3 eV on W) fit to collinear orders' energies, with a classical Monte Carlo", "program": "The DFT code and UppASD 6.0.2", "known_error": "On oxides and fluorides with a U it was mostly too low, and came within a quarter of the measured ordering temperature for 7 of 9 in our first test but only 1 of 11 in a second, where it gave 0.1 to 2 times the measured one, and it was far too high for a ferromagnetic iodide."}, "notes": ["The couplings are from the energies of collinear orders, with the relaxed crystal held. 10 runs were made, in cells of up to 36 atoms. The k-meshes have 12 to 36 points.", "The magnons are from linear spin-wave theory without anisotropy.", "The Curie–Weiss temperature is much rougher than an ordering temperature, and can have the wrong sign where couplings compete.", "A coupling's neighbours are the number of such pairs that an atom of its first site has, on average.", "With the same couplings, quantum spins S would have mean-field and Curie–Weiss temperatures (S + 1)/S times as large as these classical ones.", "With a U the couplings and magnons may still be too strong. Classical spins order too low, which can hide that in the temperature.", "The values leave out spin–orbit coupling.", "The remaining notes are on the crystal's structure and ground state.", "The magnetic orders were compared without spin–orbit coupling, which is strong on W, and can change which is lowest.", "r²SCAN+U+rVV10 can choose the wrong magnetic order, or give one to a crystal that really has none."], "caution": "The crystal's structure or ground state is in some doubt; see the notes after the results.", "values": {"neel_temperature_K": 12, "mean_field_temperature_K": 16, "curie_weiss_temperature_K": -17, "model_keeps_the_order": true, "magnon_bandwidth_meV": 4.3, "fastest_magnon_speed_km_per_s": 3.4, "slowest_magnon_speed_km_per_s": 2.3, "mean_spins_with_what_they_induce_μB": {"W": 2.0}, "chief_couplings": [{"pair": "W–W", "distance_Å": 7.33, "neighbours": 4, "spins": "parallel", "J_meV": -0.05}, {"pair": "W–W", "distance_Å": 7.36, "neighbours": 8, "spins": "opposed", "J_meV": -0.54}]}, "structure": {"cell": {"a": 7.325, "c": 10.472}, "sites": [["Cs", "4d", 0, 0.5, 0.25], ["W", "2a", 0, 0, 0], ["Br", "4e", 0, 0, 0.2475], ["Cl", "8h", 0.2304, 0.2304, 0]], "relaxed_in": "r²SCAN+U+rVV10 (U = 3 eV on W)", "starting_structure": "a calculated one from the Alexandria database"}, "ground_state": {"method": "r²SCAN+U+rVV10", "program": "dft", "energy_above_hull_meV_per_atom": 0, "magnetic_order": "antiferromagnetic"}, "notes_on_the_results": {"notes": ["They are fitted to E = −Σ J e·e over pairs of unit vectors, so a positive J favours parallel spins. There are 2 couplings, out to 7.4 Å, which take in those of longer bonds. The fit misses the energies by 0.01 meV per spin, where those energies span 4.3 meV per spin.", "All of one atom's couplings add up to: W +4.15 meV. In such a sum each counts as positive where it favours this order. In the model, parallel spins lie 4.3 meV per spin above this order, with the structure held.", "In the model this order is stable against every small turn, so no spiral, canting or other order lies lower.", "The remaining notes are on the crystal's structure and ground state.", "The gap in r²SCAN+U+rVV10 may be too narrow, but a U on Mo or W can also open a gap in a crystal that is really a metal."]}, "run_times": {"this_property": ["r²SCAN+U+rVV10 single point, 2 runs (18 atoms, 36 k-points, spin-polarised): 21 to 26 s each on 4 vCPUs (Intel Xeon).", "r²SCAN+U+rVV10 single point, 8 runs (spin-polarised): from 6 s (18 atoms, 3×3×3 k-mesh) to 38 s (36 atoms, 12 k-points) on 16 vCPUs (Intel Xeon), summing to 2.3 min.", "UppASD, classical Heisenberg Monte Carlo temperature scan with the model's ground state and spin waves (2 spins and 12 couplings per cell, supercells of some thousands of spins): 18 s on 16 vCPUs (Intel Xeon).", "Together these used 45 vCPU-minutes."]}}